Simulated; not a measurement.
{"formula": "Hf3VPd12", "space_group": "P4/mmm", "property": "relaxed structure and formation energy", "method": {"name": "r²SCAN", "program": "dft", "known_error": "On magnetic metals in our tests, it missed measured formation enthalpies by 0.08 eV per atom and volumes by 2% on average. Its competing phases and elements may have used any of our builds. Put on one zero, their energies agreed within 0.13 meV per atom in nine of ten, but about one magnetic run in fifty ended in another state."}, "notes": ["A learned potential took the relaxation's first steps, and DFT finished it. No distortion of lower symmetry was looked for, except any that an order of spins or orbitals brings, so the crystal may be unstable against one.", "The values with spin–orbit coupling rest on a further run, with no atom moved and the spins started along c. All the others leave it out.", "The hull is built from a list of measured and predicted phases of these elements, in the same method. Most of those were relaxed by a learned potential and then loosely by DFT, which in a few left the potential's cell as it was.", "In our tests the cohesive energies of 22 transition metals missed by 0.4 eV per atom on average, and a compound carries its elements' errors in proportion.", "The states at the Fermi level are averaged over about 0.1 eV.", "A label such as Hf1 counts that element's sites, in the structure's order.", "The formation energy is relative to hcp Hf, bcc V and fcc Pd (ferromagnetic in r²SCAN, unlike the real metal; the moments lower that metal by about 10 meV per Pd atom).", "Our list of phases has no other structure of this formula, so none was compared.", "r²SCAN can give a metal moments that are too large, or that the real one lacks, and can choose the wrong order."], "caution": "Some of these results are doubtful; see the notes after them.", "structure": {"cell": {"a": 3.961, "c": 15.831}, "sites": [["Hf", "1a", 0, 0, 0], ["Hf", "2g", 0, 0, 0.255], ["V", "1b", 0, 0, 0.5], ["Pd", "1c", 0.5, 0.5, 0], ["Pd", "1d", 0.5, 0.5, 0.5], ["Pd", "2h", 0.5, 0.5, 0.2511], ["Pd", "4i", 0, 0.5, 0.1258], ["Pd", "4i", 0, 0.5, 0.3775]], "relaxed_in": "r²SCAN", "before_relaxation": {"source": "a calculated one from the Alexandria database", "space_group": "P4/mmm", "cell": {"a": 3.984, "c": 15.978}, "sites": [["Hf", "1a", 0, 0, 0], ["Hf", "2g", 0, 0, 0.255], ["V", "1b", 0, 0, 0.5], ["Pd", "1c", 0.5, 0.5, 0], ["Pd", "1d", 0.5, 0.5, 0.5], ["Pd", "2h", 0.5, 0.5, 0.2515], ["Pd", "4i", 0, 0.5, 0.1258], ["Pd", "4i", 0, 0.5, 0.3777]]}}, "values": {"formation_energy_eV_per_atom": -0.732, "energy_above_hull_meV_per_atom": 0, "cohesive_energy_eV_per_atom": 5.29, "band_gap_eV": 0.0, "states_at_fermi_level_per_eV_per_atom": 0.18, "unenhanced_sommerfeld_coefficient_mJ_per_K2_per_mol_of_atoms": 0.42, "density_g_per_cm3": 12.46, "volume_Å3_per_atom": 15.52, "magnetic_order": "ferromagnetic", "kind_of_order_is_decided_in_this_method": false, "net_moment_μB_per_formula_unit": 1.86, "formation_energy_with_spin_orbit_eV_per_atom": -0.729, "band_gap_with_spin_orbit_eV": 0.0, "states_at_fermi_level_with_spin_orbit_per_eV_per_atom": 0.23, "dimensions_of_bonding": 3, "is_polar": false, "nearest_neighbours_Å": {"Hf–Pd": 2.77, "Pd–Pd": 2.77, "V–Pd": 2.77}, "neighbours": {"Hf1 and Hf2": "12 Pd at 2.77 to 2.85 Å [cuboctahedron]", "V": "12 Pd (8 at 2.77 and 4 at 2.80 Å) [cuboctahedron]", "Pd1 and Pd3": "4 Hf at 2.80 Å and 8 Pd at 2.80 to 2.81 Å [cuboctahedron]", "Pd2": "8 Pd at 2.77 Å and 4 V at 2.80 Å [cuboctahedron]", "Pd4": "8 Pd (6 at 2.80 and 2 at 2.81 Å) and 4 Hf (2 at 2.81 and 2 at 2.85 Å) [cuboctahedron]", "Pd5": "2 Hf at 2.77 Å, 2 V at 2.77 Å and 8 Pd (2 at 2.77, 4 at 2.80 and 2 at 2.81 Å) [cuboctahedron]"}, "shortest_distances_of_other_pairs_Å": {"Hf–V": 3.88, "Hf–Hf": 3.96, "V–V": 3.96}, "lowest_mixture_of_other_formulas": [{"formula": "HfPd3", "space_group": "P6_3/mmc", "share_of_atoms": 0.75, "formation_energy_eV_per_atom": -0.881, "structure_is_from": "the Materials Project"}, {"formula": "VPd3", "space_group": "I4/mmm", "share_of_atoms": 0.25, "formation_energy_eV_per_atom": -0.278, "structure_is_from": "the Materials Project"}], "energy_above_that_mixture_meV_per_atom": -2}, "notes_on_the_results": {"notes": ["Another state ties with parallel spins, which are shown by convention.", "The magnetic order is undecided, since the lowest states are too close to rank with confidence."]}, "run_times": {"relaxation_and_ground_state": ["The learned potential PET-OMat, first guess at the structure, which DFT may not use (16 atoms): 7 s on 4 vCPUs (AMD EPYC).", "r²SCAN single point, 2 runs (16 atoms): 21 s (243 k-points, light settings) and 39 s (32 k-points, spin-polarised) on 4 vCPUs (Intel Xeon).", "r²SCAN single point, 13 runs (spin-polarised): from 13 s (16 atoms, 200 k-points, light settings) to 2.3 min (32 atoms, 576 k-points) on 16 vCPUs (AMD EPYC), summing to 9.6 min.", "r²SCAN relaxation (16 atoms, 196 k-points, spin-polarised, 5 steps): 29 s on 16 vCPUs (AMD EPYC).", "r²SCAN single point with band energies (16 atoms, 1,152 k-points, bands at 111 k-points, spin-polarised): 50 s on 16 vCPUs (AMD EPYC).", "r²SCAN single point with density of states (16 atoms, 98 k-points, 784-point k-mesh for the density of states, spin-polarised): 29 s on 16 vCPUs (AMD EPYC).", "r²SCAN+SOC single point with density of states (16 atoms, 98 k-points, 784-point k-mesh for the density of states): 1.7 min on 16 vCPUs (AMD EPYC).", "Together these used 3.6 vCPU-hours."]}}